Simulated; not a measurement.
{"formula": "BaAgInTe3", "space_group": "P2_1/m", "property": "relaxed structure and formation energy", "method": {"name": "r²SCAN+rVV10", "program": "dft"}, "notes": ["A learned potential took the relaxation's first steps, and DFT finished it. No distortion of lower symmetry was looked for, except any that an order of spins or orbitals brings, so the crystal may be unstable against one.", "The values with spin–orbit coupling rest on a further run, with no atom moved. All the others leave it out.", "The hull is built from a list of measured and predicted phases of these elements, in the same method. Most of those were relaxed by a learned potential and then loosely by DFT, which in a few left the potential's cell as it was.", "In our tests the cohesive energies of 22 transition metals missed by 0.4 eV per atom on average, and a compound carries its elements' errors in proportion.", "A label such as Te1 counts that element's sites, in the structure's order.", "The formation energy is relative to fcc Ag, bcc Ba, fcc In and trigonal Te.", "Our list of phases has no other structure of this formula, so none was compared.", "r²SCAN+rVV10 puts Cu's and Ag's filled d levels too high, so such a compound's gap is typically 0.6 to 1.1 eV too narrow, and can close."], "caution": "Some of these results are doubtful; see the notes after them.", "structure": {"cell": {"a": 9.03, "b": 4.52, "c": 9.804, "beta": 104.17}, "sites": [["Ag", "2e", 0.0662, 0.25, 0.078], ["Ba", "2e", 0.1908, 0.25, 0.7563], ["In", "2e", 0.6711, 0.25, 0.6454], ["Te", "2e", 0.1101, 0.25, 0.375], ["Te", "2e", 0.5578, 0.25, 0.3447], ["Te", "2e", 0.7441, 0.25, 0.9549]], "relaxed_in": "r²SCAN+rVV10", "before_relaxation": {"source": "a calculated one from the Open Quantum Materials Database", "space_group": "P2_1/m", "cell": {"a": 9.105, "b": 4.584, "c": 9.889, "beta": 104.09}, "sites": [["Ag", "2e", 0.066, 0.25, 0.0813], ["Ba", "2e", 0.1978, 0.25, 0.7606], ["In", "2e", 0.6786, 0.25, 0.6409], ["Te", "2e", 0.1036, 0.25, 0.3775], ["Te", "2e", 0.5538, 0.25, 0.3431], ["Te", "2e", 0.7459, 0.25, 0.9513]]}}, "values": {"formation_energy_eV_per_atom": -0.88, "energy_above_hull_meV_per_atom": 63, "cohesive_energy_eV_per_atom": 3.47, "band_gap_eV": 0.55, "gap_is_direct": false, "least_direct_gap_eV": 0.61, "density_g_per_cm3": 6.36, "volume_Å3_per_atom": 32.33, "magnetic_order": "none", "formation_energy_with_spin_orbit_eV_per_atom": -0.876, "band_gap_with_spin_orbit_eV": 0.46, "least_direct_gap_with_spin_orbit_eV": 0.55, "dimensions_of_bonding": 3, "is_polar": false, "nearest_neighbours_Å": {"Ag–Ag": 2.83, "Ag–Te": 2.84, "In–Te": 2.87, "Ba–Te": 3.51}, "neighbours": {"Ag": "2 Ag at 2.83 Å, 4 Te (1 at 2.84, 1 at 2.86 and 2 at 2.90 Å) and 1 Ba at 3.60 Å [AgTe₄, with angles of 100, 102, 108 and 121°]", "Ba": "7 Te at 3.51 to 3.63 Å and 1 Ag at 3.60 Å", "In": "6 Te at 2.87 to 3.08 Å [InTe₆ octahedron, angles 85 to 96°]", "Te1": "1 Ag at 2.84 Å, 2 In at 3.04 Å and 3 Ba (2 at 3.53 and 1 at 3.63 Å)", "Te2": "3 In (1 at 2.87 and 2 at 3.08 Å) and 2 Ba at 3.51 Å", "Te3": "3 Ag (1 at 2.86 and 2 at 2.90 Å), 1 In at 2.94 Å and 2 Ba at 3.56 Å"}, "shortest_distances_of_other_pairs_Å": {"Ag–In": 3.86}, "lowest_mixture_of_other_formulas": [{"formula": "Ba3Ag3InTe6", "space_group": "Cmc2_1", "share_of_atoms": 0.542, "formation_energy_eV_per_atom": -1.124, "structure_is_from": "OQMD"}, {"formula": "BaIn2Te4", "space_group": "Cccm", "share_of_atoms": 0.292, "formation_energy_eV_per_atom": -0.959, "structure_is_from": "the Materials Project"}, {"formula": "AgInTe2", "space_group": "I-42d", "share_of_atoms": 0.167, "formation_energy_eV_per_atom": -0.325, "structure_is_from": "the Materials Project"}], "energy_above_that_mixture_meV_per_atom": 63}, "notes_on_the_results": {"notes": ["With a gap as narrow as this crystal's, r²SCAN+rVV10 can put the wrong valley lowest, as it does in Ge.", "Through its 4 Te, Ag shares edges with 2 Ag, 3 Ba and 2 In, and corners with 2 Ag (Ag–Te–Ag 102°), 3 Ba and 1 In. Through its 7 Te, Ba shares faces with 2 Ba, edges with 3 Ag, 2 Ba and 4 In, and corners with 3 Ag and 6 In. Through its 6 Te, In shares edges with 2 Ag, 4 Ba and 4 In, and corners with 1 Ag and 6 Ba.", "No moments survive from a start with parallel spins.", "The band gap is indirect, from Γ to the zone-boundary point k = (0, 0, 0.5). The least direct gap lies at the zone-boundary point k = (0, 0, 0.5). Here k is in the reciprocal axes of the conventional cell."], "on_the_method": {"known_error": "On compounds with a large volume per atom in our tests, it missed measured formation enthalpies by 0.06 eV per atom and volumes by 1.7% on average. Its competing phases and elements may have used any of our builds. Put on one zero, their energies agreed within 0.13 meV per atom in nine of ten, but about one magnetic run in fifty ended in another state."}}, "run_times": {"relaxation_and_ground_state": ["The learned potential PET-MAD, first guess at the structure, which DFT may not use (12 atoms): 16 s on 4 vCPUs (Intel Xeon).", "r²SCAN+rVV10 single point, 2 runs (12 atoms): 8 s (36 k-points) and 12 s (30 k-points, spin-polarised) on 4 vCPUs (AMD EPYC).", "r²SCAN+rVV10 single point, 2 runs (12 atoms): 11 s (128 k-points) and 11 s (100 k-points) on 16 vCPUs (Intel Xeon).", "r²SCAN+rVV10 relaxation (12 atoms, 48 k-points, 7 steps): 9 s on 16 vCPUs (AMD EPYC).", "r²SCAN+rVV10 single point with band energies, 2 runs (12 atoms, 72 k-points): 15 s (bands at 22 k-points) and 22 s (bands at 124 k-points) on 16 vCPUs (Intel Xeon).", "r²SCAN+rVV10+SOC single point with band energies (12 atoms, 36 k-points, bands at 12 k-points): 27 s on 16 vCPUs (Intel Xeon).", "Together these used 28 vCPU-minutes."]}}